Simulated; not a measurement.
{"formula": "RhGeO4", "space_group": "I4_1md", "property": "band gap", "method": {"name": "HSE06, without phonons or spin–orbit coupling", "program": "dft", "known_error": "In our one test on a magnet of a 4d or 5d metal HSE06's gap was about 2 eV wider than the measured one, and in 44 magnetic insulators of 3d metals it missed by 0.7 eV on average."}, "notes": ["The least direct gap is taken within one spin.", "HSE06's band edges were sought on its k-mesh, at points where the ground state's bands lie at or near their edges, and where its own levels pointed to a narrower gap. So a place that symmetry doesn't fix is usually taken from those bands, and is only rough.", "An atomic sphere holds only a third to three quarters of a 4d or 5d ion's spin.", "Coordinates of k are in the reciprocal axes of the conventional cell.", "The remaining notes are on the crystal's structure and ground state.", "Without a U, r²SCAN can turn an insulating oxide or halide with moments into a metal.", "r²SCAN can give a metal moments that are too large, or that the real one lacks, and can choose the wrong order."], "caution": "Some of these results are doubtful; see the notes after them.", "values": {"band_gap_eV": 0.45, "gap_type": "indirect", "valence_top_at": "near k = (0.67, 0, 0)", "conduction_bottom_at": "Γ", "least_direct_gap_eV": 0.86, "least_direct_gap_at": "Γ", "sizes_of_the_largest_moments_within_atomic_spheres_μB": {"Rh": 0.52, "O": 0.14}}, "structure": {"cell": {"a": 6.287, "c": 5.997}, "sites": [["Rh", "4a", 0, 0, 0], ["Ge", "4a", 0, 0, 0.4975], ["O", "8b", 0, 0.3038, 0.513], ["O", "8b", 0, 0.3075, 0.9923]], "relaxed_in": "r²SCAN", "starting_structure": "a calculated one from the Alexandria database"}, "ground_state": {"method": "r²SCAN", "program": "dft", "energy_above_hull_meV_per_atom": 23, "band_gap_eV": 0.0, "magnetic_order": "ferromagnetic"}, "notes_on_the_results": {"notes": ["Both edges belong to the minority spin.", "HSE06 can hold up moments and open a false gap in a compound of a 4d or 5d metal that is really a metal, as many ruthenates and molybdates are.", "The remaining notes are on the crystal's structure and ground state.", "The ground state leaves out spin–orbit coupling, which is strong on Rh, and can change or remove the moments, and with them the order and any gap."]}, "run_times": {"this_property": ["HSE06 single point with band energies, 3 runs (12 atoms, 5×5×5 k-mesh, spin-polarised): from 48 s (bands at 3 k-points) to 64 s (bands at 13 k-points) on 16 vCPUs (AMD EPYC), summing to 2.9 min.", "PBEsol+U single point, 6 runs (12 atoms, 3×3×3 k-mesh, spin-polarised): 6 to 10 s each on 4 vCPUs (AMD EPYC), summing to 44 s.", "PBEsol+U search for the lowest filling of the orbitals (12 atoms, 3×3×3 k-mesh, spin-polarised, light settings): 6 s on 4 vCPUs (AMD EPYC).", "Together these used 50 vCPU-minutes."]}}